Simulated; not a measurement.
{"material": "amorphous SiO₂/largely crystalline HfO₂ with an oxide layer of 75% Yb and 25% In", "family": "dipole layers between amorphous silica and largely crystalline hafnia", "design": {"dopant": "Yb", "codopant": "In", "share": 25}, "added_cations_1e14_per_cm2": {"In": 1.81, "Yb": 5.44}, "method": "Learned potentials made this structure. NEP89 quenched the two films, and PET-MAD relaxed them, and then, with every mass set to 25 u, melted the middle of the stack at 5000 K, held it at 3200 K for 4.5 ps, cooled it to 1400 K in 9 ps and then to 100 K, and relaxed it. r²SCAN in VASP at 420 eV (PAW, Γ point, dipole correction) then relaxed it for up to 12 steps, towards 0.12 eV/Å. Atoms tagged 0 stayed where the potentials put them, and those tagged 2 moved as one body. A threshold shift is the vacuum step of a blank, which is the same stack with a layer of HfO₂, less this stack's. The learned potential is poor for open 4f shells, so it melted Lu in place of Yb, and only the DFT relaxation tells the two apart. There Yb is trivalent, with its 4f electrons held in the core, so their levels are left out of the gap. Our DFT code has no PAW file of Eu, Gd or Yb with 4f in the core, so VASP calculated these cells. The undoped ones are our DFT code's.", "check_against_measurements": "This method missed its check: for six elements, differences between mean shifts were 0.32 V off, where 0.25 was allowed and predicting no change gives 0.44. That supports a large change's direction, and not its size. The other quantities are unchecked. No measured shift was compared for In. No measured shift was compared for Yb.", "limits": "There is no silicon channel, gate metal or fixed charge, and the layer was put at the interface by hand. The potentials have no explicit long-range electrostatics. PET-MAD's energies favour large dipoles more than r²SCAN's do, so it probably exaggerates differences between layers. The slab's free faces can set its gap. The melt's height is fixed by an assumed volume for each oxide, which the added thickness mostly repeats.", "note": "This is one small glass. Its step scatters from glass to glass by 0.6 to 1.2 V, depending on the layer, so only the mean of many is a prediction. A state's shares are of its weight inside VASP's PAW spheres, and another division would give other shares.", "zero_of_the_shifts": "The blank only adds HfO₂ to HfO₂, which should shift nothing, yet its vacuum step lies 0.26 ± 0.05 V from that of the stack with no layer, for an unknown cause. So the zero of these shifts is unsure by about that much, and those from the blank were mostly more negative than the measured ones. This layer's mean shift is negative from the blank and positive from the stack with no layer, so the calculation doesn't show which way it moves a threshold.", "threshold_shift_of_all_cells_V": {"mean": -0.165, "standard_error": 0.072, "cells": 125, "mean_from_the_stack_with_no_layer": 0.103}, "r2SCAN": {"vacuum_step_hafnia_less_silica_eV": -2.585, "slab_gap_eV": 3.065, "highest_filled_state_shares": {"O": 0.97, "Si": 0.02, "Hf": 0.0, "Yb": 0.02, "In": 0.0}, "lowest_empty_state_shares": {"O": 0.37, "Si": 0.02, "Hf": 0.16, "Yb": 0.06, "In": 0.38}, "threshold_shift_V": 0.582, "largest_force_left_eV_per_angstrom": 0.152, "dopants": {"In": {"effective_coordination_number": 4.37, "oxygen_bond_angstrom": 2.118, "share_of_its_oxygens_on_Si": 0.78, "share_of_its_oxygens_on_Hf": 0.33}, "Yb": {"effective_coordination_number": 5.06, "oxygen_bond_angstrom": 2.199, "share_of_its_oxygens_on_Si": 0.77, "share_of_its_oxygens_on_Hf": 0.31}}, "Si_O_Si_bridges": 37, "oxygens_on_one_Si": 22, "O_O_bonds": 0}, "structure_from_the_learned_potentials": {"cell_angstrom": [10.5, 10.5, 29.0], "elements": "O O Si O Si Si Si O O O O Si O O O O O O O Si O Si O Si O Si Si O O Si O Si O O O O O Si O O Si O Si Si O O Si O O O O Si Si O O O Si O Si O O O O O O O O Si O Si Si O Hf O O Hf O Hf O O Hf O Hf O O O O O Hf Hf O O Hf O O O O Hf O O Hf O O O O O O O Hf Hf O O O O Hf O Hf O Hf Hf O O Hf Hf Hf O O Hf O O Hf O Hf O O O O Hf O Hf O O O O O Yb In O O Yb O O Yb Yb O O O O O O Yb In Yb O", "tags": "01110001101101101001010101101101101111000100010111111011000110001001110122111111122221211221121121211211112212212122222112221121222221112211212111111111111111111111", "positions_angstrom": [[1.367, 3.552, 9.034], [3.981, 5.465, 13.676], [6.764, 5.085, 9.649], [4.41, 9.295, 13.164], [2.68, 0.043, 7.239], [1.785, 3.06, 7.538], [7.221, 2.867, 5.923], [4.771, 7.072, 15.627], [9.282, 6.168, 12.755], [1.906, 1.447, 7.471], [5.814, 10.391, 11.341], [4.933, 5.554, 15.044], [5.672, 4.278, 8.626], [0.221, 7.87, 11.577], [7.814, 8.938, 11.29], [3.459, 10.0, 8.585], [8.574, 9.032, 16.644], [0.466, 3.497, 6.613], [2.461, 7.602, 8.565], [9.955, 5.519, 15.849], [6.526, 1.433, 5.522], [10.016, 8.752, 15.823], [8.234, 2.994, 7.275], [7.208, 10.236, 10.524], [9.153, 5.465, 6.545], [0.197, 6.234, 12.035], [10.401, 1.616, 12.077], [6.089, 9.77, 6.756], [7.822, 1.234, 10.535], [6.677, 1.384, 15.951], [8.081, 5.749, 8.864], [0.656, 9.353, 10.972], [0.967, 2.499, 11.261], [5.876, 3.805, 6.136], [1.469, 5.88, 13.024], [7.999, 2.343, 15.71], [6.159, 6.156, 10.666], [1.378, 3.926, 10.58], [10.291, 7.312, 7.858], [7.688, 7.738, 7.333], [4.943, 3.433, 7.446], [0.469, 1.531, 13.608], [8.811, 6.591, 7.666], [9.366, 3.856, 6.393], [3.839, 0.305, 6.091], [9.751, 9.384, 14.388], [5.399, 0.698, 6.488], [2.025, 9.754, 11.756], [2.764, 4.383, 11.341], [6.659, 2.545, 12.724], [9.764, 4.286, 14.723], [2.708, 4.827, 12.922], [7.655, 2.567, 11.411], [5.242, 8.067, 8.546], [7.445, 3.85, 10.513], [1.76, 2.055, 15.732], [3.756, 8.474, 9.117], [8.5, 3.417, 5.003], [6.584, 8.789, 7.923], [3.89, 8.216, 10.673], [2.488, 3.408, 13.714], [1.533, 9.385, 6.942], [3.312, 3.668, 7.236], [7.314, 9.8, 8.972], [8.544, 5.286, 16.622], [0.505, 9.265, 9.335], [5.182, 1.82, 7.678], [1.941, 1.948, 14.112], [9.092, 2.575, 12.239], [2.838, 9.634, 13.166], [1.046, 8.33, 8.121], [10.187, 0.114, 11.469], [8.266, 9.42, 22.462], [4.768, 0.355, 23.989], [4.406, 4.652, 16.339], [1.216, 10.242, 18.512], [1.312, 6.571, 20.169], [4.754, 5.16, 18.546], [4.901, 1.341, 19.768], [4.728, 9.134, 20.23], [9.978, 2.376, 19.85], [10.013, 5.288, 22.181], [1.261, 4.168, 22.466], [3.016, 0.032, 22.178], [3.014, 5.279, 22.171], [2.967, 9.026, 18.306], [10.016, 0.037, 22.17], [9.936, 3.628, 18.328], [1.257, 5.138, 18.623], [6.515, 6.755, 23.563], [1.263, 0.354, 23.991], [1.397, 9.151, 20.321], [4.726, 10.232, 18.382], [1.261, 2.796, 23.94], [3.073, 1.099, 18.059], [3.001, 3.727, 18.319], [4.76, 2.797, 23.944], [8.166, 5.166, 18.585], [3.013, 2.753, 21.984], [10.022, 9.126, 18.742], [6.534, 2.55, 19.886], [8.262, 5.607, 23.997], [2.95, 6.339, 18.197], [1.274, 3.838, 20.268], [5.247, 2.044, 15.456], [0.782, 4.849, 16.575], [10.014, 8.01, 21.984], [6.514, 8.008, 21.98], [6.462, 7.722, 19.871], [10.015, 6.758, 23.569], [4.765, 5.606, 23.986], [4.715, 6.565, 20.071], [10.016, 2.761, 21.983], [8.275, 3.844, 20.319], [3.016, 6.752, 23.559], [3.015, 8.005, 21.975], [10.016, 1.504, 23.564], [6.516, 0.036, 22.173], [6.516, 1.502, 23.568], [3.033, 2.401, 19.857], [6.491, 9.047, 18.311], [8.266, 0.354, 23.99], [1.265, 9.419, 22.462], [3.015, 1.502, 23.568], [9.998, 7.602, 19.98], [4.714, 3.878, 20.282], [8.264, 8.049, 23.936], [2.993, 7.706, 19.892], [4.764, 8.047, 23.933], [8.267, 2.796, 23.938], [4.764, 4.164, 22.465], [6.516, 5.283, 22.174], [8.265, 4.171, 22.468], [10.046, 1.036, 17.945], [6.409, 5.185, 14.591], [8.123, 9.137, 20.306], [1.267, 8.047, 23.935], [4.766, 9.418, 22.462], [1.259, 1.309, 19.924], [8.292, 10.145, 18.473], [1.267, 5.606, 23.992], [10.189, 7.095, 15.557], [6.51, 2.757, 21.987], [6.439, 6.328, 18.261], [0.885, 9.243, 16.629], [8.732, 8.2, 13.015], [7.805, 3.85, 14.144], [3.043, 0.836, 13.605], [6.805, 8.006, 13.741], [2.996, 8.26, 16.157], [4.603, 9.635, 16.43], [10.026, 6.21, 18.508], [5.677, 7.971, 11.759], [6.437, 8.598, 15.719], [6.747, 0.142, 14.881], [6.461, 3.808, 18.36], [0.349, 5.172, 10.802], [8.178, 6.594, 20.111], [8.181, 1.309, 19.776], [6.629, 0.926, 17.529], [10.138, 2.688, 16.381], [3.597, 2.685, 16.547], [5.391, 0.726, 13.297], [2.163, 8.802, 14.32]]}, "structure_after_r2SCAN": {"cell_angstrom": [10.5, 10.5, 29.0], "elements": "O O Si O Si Si Si O O O O Si O O O O O O O Si O Si O Si O Si Si O O Si O Si O O O O O Si O O Si O Si Si O O Si O O O O Si Si O O O Si O Si O O O O O O O O Si O Si Si O Hf O O Hf O Hf O O Hf O Hf O O O O O Hf Hf O O Hf O O O O Hf O O Hf O O O O O O O Hf Hf O O O O Hf O Hf O Hf Hf O O Hf Hf Hf O O Hf O O Hf O Hf O O O O Hf O Hf O O O O O Yb In O O Yb O O Yb Yb O O O O O O Yb In Yb O", "tags": "01110001101101101001010101101101101111000100010111111011000110001001110122111111122221211221121121211211112212212122222112221121222221112211212111111111111111111111", "positions_angstrom": [[1.367, 3.552, 9.034], [3.767, 5.297, 13.692], [6.754, 5.09, 9.626], [4.293, 9.225, 13.153], [2.68, 0.043, 7.239], [1.785, 3.06, 7.538], [7.221, 2.867, 5.923], [4.554, 6.908, 15.598], [9.112, 6.054, 12.678], [1.906, 1.447, 7.471], [5.653, 10.401, 11.26], [4.726, 5.39, 15.031], [5.672, 4.278, 8.626], [0.087, 7.77, 11.529], [7.637, 8.941, 11.311], [3.459, 10.0, 8.585], [8.312, 8.834, 16.536], [0.466, 3.497, 6.613], [2.461, 7.602, 8.565], [9.734, 5.315, 15.73], [6.526, 1.433, 5.522], [9.764, 8.551, 15.741], [8.234, 2.994, 7.275], [7.075, 10.234, 10.501], [9.153, 5.465, 6.545], [0.039, 6.13, 11.991], [10.21, 1.509, 12.022], [6.089, 9.77, 6.756], [7.678, 1.234, 10.472], [6.442, 1.232, 15.862], [8.081, 5.749, 8.864], [0.54, 9.267, 10.96], [0.773, 2.396, 11.204], [5.876, 3.805, 6.136], [1.274, 5.754, 13.023], [7.768, 2.175, 15.63], [6.114, 6.161, 10.621], [1.249, 3.828, 10.577], [10.291, 7.312, 7.858], [7.688, 7.738, 7.333], [4.943, 3.433, 7.446], [0.262, 1.382, 13.553], [8.811, 6.591, 7.666], [9.366, 3.856, 6.393], [3.839, 0.305, 6.091], [9.592, 9.263, 14.334], [5.399, 0.698, 6.488], [1.895, 9.665, 11.748], [2.62, 4.233, 11.388], [6.465, 2.488, 12.648], [9.584, 4.091, 14.603], [2.492, 4.678, 12.953], [7.509, 2.543, 11.37], [5.242, 8.067, 8.546], [7.401, 3.871, 10.531], [1.496, 1.834, 15.7], [3.756, 8.474, 9.117], [8.5, 3.417, 5.003], [6.584, 8.789, 7.923], [3.818, 8.199, 10.67], [2.245, 3.265, 13.749], [1.533, 9.385, 6.942], [3.312, 3.668, 7.236], [7.314, 9.8, 8.972], [8.321, 5.019, 16.495], [0.505, 9.265, 9.335], [5.182, 1.82, 7.678], [1.715, 1.783, 14.084], [8.914, 2.468, 12.239], [2.708, 9.508, 13.145], [1.046, 8.33, 8.121], [10.024, -0.001, 11.431], [7.964, 9.1, 22.295], [4.466, 0.036, 23.822], [4.173, 4.47, 16.299], [0.932, 9.992, 18.408], [1.017, 6.307, 20.03], [4.485, 4.907, 18.427], [4.626, 1.085, 19.629], [4.443, 8.853, 20.099], [9.7, 2.11, 19.692], [9.711, 4.968, 22.014], [0.959, 3.849, 22.299], [2.714, -0.288, 22.011], [2.712, 4.96, 22.004], [2.693, 8.795, 18.206], [9.714, -0.283, 22.003], [9.684, 3.393, 18.2], [0.976, 4.894, 18.507], [6.214, 6.436, 23.396], [0.962, 0.034, 23.824], [1.106, 8.861, 20.181], [4.434, 9.984, 18.274], [0.959, 2.476, 23.773], [2.789, 0.855, 17.967], [2.706, 3.489, 18.21], [4.458, 2.478, 23.777], [7.888, 4.91, 18.44], [2.711, 2.434, 21.817], [9.727, 8.919, 18.656], [6.259, 2.274, 19.723], [7.961, 5.288, 23.83], [2.665, 6.098, 18.081], [0.974, 3.561, 20.134], [5.024, 1.918, 15.374], [0.563, 4.68, 16.474], [9.712, 7.691, 21.816], [6.212, 7.689, 21.813], [6.179, 7.453, 19.711], [9.713, 6.438, 23.402], [4.463, 5.286, 23.818], [4.432, 6.306, 19.926], [9.714, 2.441, 21.816], [7.985, 3.57, 20.162], [2.714, 6.433, 23.392], [2.713, 7.686, 21.808], [9.714, 1.184, 23.397], [6.214, -0.283, 22.006], [6.214, 1.182, 23.401], [2.744, 2.137, 19.714], [6.203, 8.81, 18.169], [7.964, 0.035, 23.823], [0.963, 9.1, 22.295], [2.713, 1.183, 23.401], [9.707, 7.34, 19.821], [4.428, 3.598, 20.139], [7.962, 7.73, 23.769], [2.706, 7.431, 19.744], [4.462, 7.728, 23.766], [7.965, 2.476, 23.771], [4.462, 3.845, 22.298], [6.214, 4.964, 22.007], [7.963, 3.852, 22.301], [9.777, 0.808, 17.824], [6.198, 5.033, 14.585], [7.814, 8.853, 20.163], [0.965, 7.728, 23.768], [4.464, 9.099, 22.295], [0.971, 1.046, 19.803], [8.004, 9.9, 18.354], [0.965, 5.287, 23.825], [9.89, 6.903, 15.441], [6.208, 2.438, 21.82], [6.167, 6.064, 18.137], [0.631, 8.971, 16.571], [8.594, 8.088, 12.952], [7.606, 3.738, 14.083], [2.851, 0.705, 13.595], [6.682, 7.826, 13.684], [2.746, 8.041, 16.078], [4.31, 9.463, 16.333], [9.743, 5.967, 18.371], [5.585, 7.906, 11.725], [6.164, 8.469, 15.576], [6.502, 0.01, 14.773], [6.182, 3.555, 18.226], [0.224, 5.076, 10.766], [7.895, 6.328, 19.954], [7.905, 1.047, 19.645], [6.38, 0.719, 17.424], [9.883, 2.474, 16.266], [3.348, 2.479, 16.45], [5.178, 0.691, 13.189], [2.005, 8.624, 14.243]]}, "run_times": ["melt and quench of 2 cells with the learned potential PET-MAD, 64 runs (164 atoms): 4,088 to 6,541 s each on 4 vCPUs (AMD EPYC).", "r²SCAN relaxation in VASP, 127 runs (164 atoms): 902 to 9,894 s each on 16 vCPUs (AMD EPYC, Intel Xeon).", "HSE06 single point in VASP, 4 runs (164 atoms): 1,234 to 2,274 s each on 16 vCPUs (AMD EPYC).", "r²SCAN relaxation in VASP, with no result as it passed its time limit: 24,004 s on 16 vCPUs (AMD EPYC)."]}